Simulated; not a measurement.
{"formula": "Y5Ru2Ga", "space_group": "I4/mcm", "property": "orbital make-up of the electronic states", "method": {"name": "r²SCAN, with Löwdin's projections of the states", "program": "our DFT code", "known_error": "In our tests on 61 crystals, our DFT code and VASP agreed within 0.05 eV on a centre and 1 point on a share nine times in ten, but another choice of orbitals often changes a share by 10 to 60% of itself, and typically moves a centre by 0.1 eV, or by 0.3 for an early metal's d and 0.7 for a metal's p."}, "notes": ["Our DFT code projects the states on free atoms' orbitals, made orthogonal by Löwdin's method, and our own script averages over energy, so counts and shares are approximate.", "A shell's centre is the mean energy of the middle 80% of its filled states, over all its element's atoms, and its marks are the means around their 10% and 90% points. Its count includes its share of the bonds, so a formally empty shell has one too.", "Energies are from the Fermi level, and states are counted down to −12 eV, or −17 for Y 4d, Ga 4s and Ga 4p. A shell may have gaps between its marks, so its centre is a mean and needn't be a level. Weight in a distant band can pull a mark far out, and the centre too.", "Densities of states are of both spins, and are converged to about 5%, except beside narrow peaks and in dips. Those at the Fermi level are averaged over about 0.1 eV, so beside a steep edge they take in its tail.", "The rest of the states lies in shells that aren't named, such as most elements' outer s, or in no orbital, as between the atoms. Most metals' empty p shells aren't projected on, so their neighbours' counts and shares take in part of that weight.", "The d shell of Y is wide enough to take in part of the neighbours' states, so its weight in the filled states and at the Fermi level can be too high."], "caution": "The crystal's structure or ground state is in some doubt; see the notes after the results.", "values": {"filled_shells": {"Y 4d": {"electrons_per_atom": 1.9, "centre_eV": -1.85, "lower_mark_eV": -3.4, "upper_mark_eV": -0.4}, "Ru 4d": {"electrons_per_atom": 7.6, "centre_eV": -1.94, "lower_mark_eV": -2.9, "upper_mark_eV": -0.9}, "Ga 4s": {"electrons_per_atom": 1.3, "centre_eV": -6.22, "lower_mark_eV": -6.7, "upper_mark_eV": -3.9}, "Ga 4p": {"electrons_per_atom": 2.6, "centre_eV": -1.57, "lower_mark_eV": -3.2, "upper_mark_eV": -0.5}}, "states_at_the_fermi_level_per_eV_per_atom": 0.69, "mean_states_per_eV_per_atom_in_ranges_from_the_fermi_level": {"−1.5 to 0 eV": 0.93, "−0.3 to 0 eV": 0.62, "0 to 0.3 eV": 0.79, "0 to 1.5 eV": 1.02}, "shares_at_the_fermi_level_percent": {"Y 4d": 62, "Ru 4d": 14, "Ga 4p": 8, "the rest": 16}, "states_at_the_fermi_level_per_eV_per_atom_of_its_element": {"Y 4d": 0.69, "Ru 4d": 0.38, "Ga 4s": 0.019, "Ga 4p": 0.42}}, "structure": {"cell": {"a": 7.612, "c": 13.48}, "sites": [["Y", "4c", 0, 0, 0], ["Y", "16l", 0.1644, 0.6644, 0.1369], ["Ru", "8h", 0.3637, 0.8637, 0], ["Ga", "4a", 0, 0, 0.25]], "relaxed_in": "r²SCAN", "starting_structure": "a calculated one from the Alexandria database"}, "ground_state": {"method": "r²SCAN", "program": "our DFT code", "energy_above_hull_meV_per_atom": 29, "magnetic_order": "ferromagnetic", "kind_of_order_is_decided_in_this_method": false}, "notes_on_the_results": {"notes": ["Within 1.5 eV of the Fermi level the density of states, per eV and atom and averaged over about 0.1 eV, is highest (1.56) at +1.40 eV. Within 1.5 eV of the Fermi level it is lowest (0.35) at −0.40 eV.", "The remaining notes are on the crystal's structure and ground state.", "DFT often gives a metal weak moments that the real one lacks, so this one's may not be real."]}, "run_times": {"this_property": ["Our DFT code, r²SCAN single point with density of states (16 atoms, 6×6×6 k-mesh, 10×10×10 k-mesh for the density of states, spin-polarised): 99 s on 16 vCPUs (AMD EPYC)."]}}